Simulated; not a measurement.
{"formula": "CuGaO2", "space_group": "R-3m", "property": "the electronic and static permittivities, Born charges and optical vibrations at Γ", "method": {"name": "the dielectric response, starting from the crystal as relaxed in HSE06+D3", "program": "our DFT code", "run_in": "HSE06+D3", "as_run": ["Our DFT code calculated the response to a field and the vibrations at Γ by perturbation theory in HSE06+D3, for the relaxed crystal."], "by_quantity": ["birefringence: HSE06+D3, of the electrons alone, at long wavelengths; in size", "refractive index: HSE06+D3, of the electrons alone, at long wavelengths"], "in_general": "Perturbation theory gives the electronic permittivity and, except in most magnets, the Born charges. Where it can't take the ground state's functional, another stands in. Harmonic vibrations give the ions' part. Against measurements, r²SCAN's electronic permittivity was typically 5% off (HSE06's 2%), at worst 31% high or 66% low, and the top frequency 3%. Across 120 crystals, r²SCAN's static permittivity was typically 4% off below 20, and 21% above. Our DFT code gives the electrons' response and force constants. A repeat uses VASP. Our own scripts take slopes where runs give only forces or Berry phases, impose symmetry and sum rules, find the modes, and apply Gonze and Lee's formulas."}, "notes": ["Our DFT code calculated the response to a field and the vibrations at Γ by perturbation theory in HSE06+D3, for the relaxed crystal."], "values": {"electronic_permittivity": 4.78, "static_permittivity": 9.0, "refractive_index": 2.186, "birefringence": 0.248, "lowest_optical_vibration_at_Γ_in_cm⁻¹": 129, "highest_vibration_at_Γ_without_the_longitudinal_shift_in_cm⁻¹": 751, "highest_vibration_at_Γ_with_the_longitudinal_shift_in_cm⁻¹": 787}, "structure": {"cell": {"a": 2.948, "c": 17.066}, "sites": [["Cu", "3a", 0, 0, 0], ["Ga", "3b", 0, 0, 0.5], ["O", "6c", 0, 0, 0.1079]], "relaxed_in": "HSE06+D3", "starting_structure": "a calculated one from the Materials Project"}, "notes_on_the_results": {"notes": ["Electronic permittivity ε∞, with the ions held: 5.13 in the plane of a and b and 4.07 along c, with a mean of 4.78. Well below the gap and above the vibrations, the mean gives a refractive index of 2.186, and the birefringence is 0.248, with the lower index for a field along c.", "Born charges in e, as means over directions: Cu +0.98 (principal values +0.70, +0.70 and +1.54), Ga +3.20 (principal values +2.76, +3.43 and +3.43), O −2.09.", "Static permittivity, with the ions free and the cell held: 10.3 in the plane of a and b and 6.24 along c, with a mean of 8.95. Of the 4.17 that the ions add to the mean, 3.45 comes from the vibration at 397 cm⁻¹ (kinetic energy 75% O and 24% Ga) and 0.63 from that at 648 cm⁻¹ (80% O and 14% Cu). The polar vibrations' mean frequency, weighted by what each adds and taken over inverse squares, is 417 cm⁻¹.", "Optical vibrations at Γ, without the longitudinal shift, in cm⁻¹: 129* (×2), 358*, 378 (×2), 397* (×2), 648*, 751. Those marked * are infrared-active. The lowest one's kinetic energy is 61% Cu and 34% Ga, and the highest one's 100% O. With the field that a long polar wave brings, the highest frequency in any direction is 787 cm⁻¹, and that vibration's kinetic energy is 81% O and 10% Cu."]}, "run_times": {"this_calculation": ["Our DFT code, HSE06+D3 DFPT Γ-point phonons with their ground state (4 atoms, 432 k-points): 55 s on 16 vCPUs (AMD EPYC).", "Our DFT code, HSE06 single point (4 atoms, 100 k-points): 5 s on 16 vCPUs (AMD EPYC).", "Our DFT code, HSE06 DFPT permittivity and Born charges with their ground state (4 atoms, 100 k-points, 240-point k-mesh for the field's response in a reduced basis, 4×4×4 k-mesh for the exact exchange in that response): 3.9 min on 16 vCPUs (AMD EPYC).", "Together these used 79 vCPU-minutes."]}}